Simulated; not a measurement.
{"formula": "LiZrIrSn", "space_group": "F-43m", "property": "elastic stiffness", "method": {"name": "r²SCAN, from the stresses under strains of about 1% with the atoms relaxed, at 0 K", "program": "dft", "known_error": "In our tests of r²SCAN on semiconductors and insulators without moments, the bulk modulus was typically 6% from the measured one (167 crystals), and the shear modulus 4%, mostly too high (57)."}, "notes": ["The constants are the independent ones, in Voigt's notation.", "The first three moduli are a polycrystal's, as Hill's means of Reuss's and Voigt's bounds, and they give the sound speeds and the Debye temperature. The hydrostatic bulk modulus is a single crystal's, in the limit of zero pressure. The minimum conductivity is Cahill's estimate of what vibrations alone would carry in the same solid fully disordered, at high temperature, and isn't the crystal's.", "An elastically stable crystal can still have unstable vibrations.", "The values leave out spin–orbit coupling.", "The remaining notes are on the crystal's structure and ground state.", "In an intermetallic compound, boride, carbide or silicide of a transition metal, the gap in r²SCAN can be too wide as well as too narrow."], "structure": {"cell": {"a": 6.458}, "sites": [["Li", "4a", 0, 0, 0], ["Zr", "4c", 0.25, 0.25, 0.25], ["Ir", "4b", 0.5, 0.5, 0.5], ["Sn", "4d", 0.75, 0.75, 0.75]], "relaxed_in": "r²SCAN", "starting_structure": "a calculated one from the Open Quantum Materials Database"}, "values": {"bulk_modulus_GPa": 150, "shear_modulus_GPa": 78.7, "young_modulus_GPa": 201, "poisson_ratio": 0.28, "elastically_stable": true, "elastic_constants_GPa": {"C11": 220, "C12": 115, "C44": 103}, "density_g_per_cm3": 10.1, "hydrostatic_bulk_modulus_GPa": 150, "bulk_modulus_bounds_GPa": [150, 150], "shear_modulus_bounds_GPa": [74.5, 83.0], "universal_anisotropy_index": 0.57, "bulk_over_shear_modulus": 1.9, "young_moduli_along_x_y_z_GPa": [141, 141, 141], "linear_compressibilities_along_x_y_z_per_TPa": [2.23, 2.23, 2.23], "longitudinal_sound_speed_km_per_s": 5.03, "transverse_sound_speed_km_per_s": 2.79, "mean_sound_speed_km_per_s": 3.11, "debye_temperature_K": 361, "minimum_lattice_thermal_conductivity_W_per_m_K": 0.9}, "ground_state": {"method": "r²SCAN", "program": "dft", "energy_above_hull_meV_per_atom": 0, "magnetic_order": "none"}, "run_times": {"this_property": ["r²SCAN relaxation in a fixed cell for the elastic constants, 2 runs (4 atoms, 7×7×7 k-mesh, 4 steps): 14 s each on 4 vCPUs (Intel Xeon)."]}}